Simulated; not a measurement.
{"formula": "NaMgSbCl6", "space_group": "P-31c", "property": "spin–orbit splittings at the band edges", "method": {"name": "r²SCAN with spin–orbit coupling", "program": "dft", "known_error": "In our tests on 11 semiconductors with no atom heavier than tellurium, r²SCAN's split-off energies were typically 5% under the measured ones (in Carrier and Wei, arXiv:cond-mat/0403409), while its gaps are usually too narrow, and its spin splittings have had only one test against measurement (Sakano et al., arXiv:1205.3005)."}, "notes": ["The bands, and so the gap, were made self-consistent with spin–orbit coupling, with no atom moved.", "The crystal has an inversion, which with time reversal keeps every level twofold, so no band's spins are split.", "Coordinates of k are in the reciprocal axes of the conventional cell.", "The remaining notes are on the crystal's structure and ground state.", "The gap of a halide in r²SCAN+rVV10 is typically 25 to 35% too narrow, by our tests.", "With spin–orbit coupling a gap in r²SCAN+rVV10 is usually too narrow, so it needn't be nearer the real one than the gap without."], "structure": {"cell": {"a": 6.594, "c": 12.022}, "sites": [["Na", "2b", 0, 0, 0], ["Mg", "2c", "1/3", "2/3", 0.25], ["Sb", "2d", "2/3", "1/3", 0.25], ["Cl", "12i", 0.0187, 0.3621, 0.1296]], "relaxed_in": "r²SCAN+rVV10", "starting_structure": "a calculated one from the Alexandria database"}, "values": {"r²SCAN_gap_without_the_coupling_eV": 3.69, "r²SCAN_gap_with_the_coupling_eV": 3.56, "valence_top_at": "near k = (0.31, 0, 0)", "conduction_bottom_at": "Γ", "valence_spin_splitting_meV": 0, "valence_spin_splitting_coefficient_α_eV_Å": 0, "conduction_spin_splitting_meV": 0, "conduction_spin_splitting_coefficient_α_eV_Å": 0}, "ground_state": {"method": "r²SCAN+rVV10", "program": "dft", "energy_above_hull_meV_per_atom": 27, "magnetic_order": "none"}, "notes_on_the_results": {"notes": ["Without the coupling, neither edge is a threefold level that lies clear of the other bands, so no split-off energy is given."]}, "run_times": {"this_property": ["r²SCAN single point, 2 runs (18 atoms): 17 s (32 k-points) and 24 s (108 k-points) on 4 vCPUs (Intel Xeon).", "r²SCAN single point with band energies (18 atoms, 32 k-points, bands at 31 k-points): 6 s on 16 vCPUs (Intel Xeon).", "r²SCAN single point with band energies, 2 runs (18 atoms, 32 k-points): 19 s (bands at 15 k-points) and 21 s (bands at 18 k-points) on 4 vCPUs (Intel Xeon).", "r²SCAN+SOC single point with band energies (18 atoms, 32 k-points, with a search for the band edges over many further k-points): 74 s on 16 vCPUs (Intel Xeon).", "Together these used 27 vCPU-minutes."]}}